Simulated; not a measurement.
{"formula": "BaTaSbO6", "space_group": "P-31c", "property": "dielectric response", "method": {"name": "r²SCAN perturbation theory, at 0 K", "program": "dft", "known_error": "In our tests against measurements, in r²SCAN, electronic permittivities under 5, in transition metals' compounds, were typically 10% off (4 crystals), and static ones under 20 were 4% off (85, mostly measured at room temperature)."}, "notes": ["The indices and the reflectance, at normal incidence, hold well below the gap and above the vibrations, and the polarisability is by Clausius and Mossotti's relation. A single permittivity is a mean over directions, and the single index and the reflectance follow from the mean electronic permittivity. The principal indices are listed lowest first, and the birefringence is their spread.", "Tensors have x along a and y in the plane of a and b, and a Born tensor is that of the atom at its site's listed position, with a row for each direction of the field.", "The listed frequencies are harmonic, at Γ and transverse, with each degenerate set given once. Stability away from Γ wasn't calculated.", "The values leave out spin–orbit coupling.", "The remaining notes are on the crystal's structure and ground state.", "In a wide-gap oxide of Ti, V, Nb, Ta, Mo or W, the gap in r²SCAN is typically 0 to 15% below the measured edge of absorption, by our tests."], "values": {"static_permittivity": 12.5, "electronic_permittivity": 3.52, "ionic_permittivity": 9.02, "refractive_index": 1.88, "principal_refractive_indices": [1.731, 1.945, 1.945], "birefringence": 0.214, "reflectance_below_the_gap": 0.093, "electronic_polarisability_Å3_per_formula_unit": 15.5, "static_permittivity_tensor": [[13.8, 0, 0], [0, 13.8, 0], [0, 0, 10.0]], "electronic_permittivity_tensor": [[3.78, 0, 0], [0, 3.78, 0], [0, 0, 3.0]], "born_charges_e": [{"site": "Ba", "mean": 2.86, "tensor": [[2.57, 0.08, 0], [-0.08, 2.57, 0], [0, 0, 3.43]]}, {"site": "Ta", "mean": 5.59, "tensor": [[6.48, 0, 0], [0, 6.48, 0], [0, 0, 3.81]]}, {"site": "Sb", "mean": 4.43, "tensor": [[5.35, 0, 0], [0, 5.35, 0], [0, 0, 2.59]]}, {"site": "O", "mean": -2.15, "tensor": [[-2.52, -0.78, -0.09], [-0.89, -2.28, -0.66], [0.02, -0.62, -1.64]]}], "infrared_active_frequencies_cm-1": [73, 88, 94, 109, 173, 229, 257, 308, 458, 492, 536, 544, 573, 631], "permittivity_that_each_adds": [0.02, 1.96, 1.4, 0.44, 0.02, 0.04, 1.2, 1.33, 1.79, 0.01, 0.34, 0.47, 0.0, 0.01], "other_optical_frequencies_cm-1": [51, 75, 107, 140, 186, 241, 246, 259, 263, 313, 466, 503, 539, 570, 638, 655, 655, 664, 734, 735], "highest_polar_longitudinal_frequency_cm-1": 690}, "structure": {"cell": {"a": 5.363, "c": 11.422}, "sites": [["Ba", "2b", 0, 0, 0], ["Ta", "2c", "1/3", "2/3", 0.25], ["Sb", "2d", "2/3", "1/3", 0.25], ["O", "12i", -0.0006, 0.3917, 0.1524]], "relaxed_in": "r²SCAN", "starting_structure": "a calculated one from the Alexandria database"}, "ground_state": {"method": "r²SCAN", "program": "dft", "energy_above_hull_meV_per_atom": 42, "magnetic_order": "none"}, "notes_on_the_results": {"notes": ["Of the 9.02 that the ions add to the mean permittivity, 1.96 comes from the vibration at 88 cm⁻¹ (kinetic energy 74% Ba and 12% Ta), 1.79 from that at 458 cm⁻¹ (93% O) and 1.40 from that at 94 cm⁻¹ (46% Sb, 21% Ba, 17% O and 16% Ta). The polar vibrations' mean frequency, weighted by what each adds and taken over inverse squares, is 135 cm⁻¹.", "The lowest optical vibration's kinetic energy is 46% Ta, 30% Sb and 23% O, and the highest one's 100% O.", "The structure's symmetry forbids piezoelectricity."]}, "run_times": {"this_property": ["r²SCAN DFPT Γ-point phonons, permittivity and Born charges with their ground state (18 atoms, 48 k-points, further k-points of its own for the field's response): 29 s on 16 vCPUs (AMD EPYC)."]}}